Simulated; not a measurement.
{"formula": "Sc5ZrSn3", "space_group": "P6_3/mcm", "property": "electric field gradients and quadrupole couplings", "method": {"name": "r²SCAN", "program": "dft", "known_error": "In our tests on 74 crystals, none a known magnet or with a U, 83 quadrupole couplings lay typically 10% from the measured ones, but small ones can be far off, and in four salts with nearly degenerate d orbitals Fe's Mössbauer splittings were mostly 1.6 to 3 times too large."}, "notes": ["The gradients are for atoms at rest. Vzz is the tensor's principal value of largest size. A coupling is the size of eQVzz/h, for the isotope's tabulated quadrupole moment Q (Stone, IAEA, INDC(NDS)-0833, 2021). A site's number counts its element's sites in the structure's order.", "Spin–orbit coupling is left out, which can move the gradients at and beside Sn. In our tests it moved some heavy elements' by next to nothing, and Bi's in Bi₂Se₃ by over half.", "The gradients are those of the magnetic state, whose order, uneven filling of the orbitals or slight distortion can give a site a gradient or an asymmetry that the structure's symmetry forbids. Where it makes a site's atoms differ, the largest is given. An NQR line leaves out the hyperfine field of that order, which would split it.", "The remaining notes are on the crystal's structure and ground state.", "r²SCAN can give a metal moments that are too large, or that the real one lacks, and can choose the wrong order."], "caution": "Some of these results are doubtful; see the notes after them.", "structure": {"cell": {"a": 8.721, "c": 6.127}, "sites": [["Sc", "4d", "1/3", "2/3", 0], ["Sc", "6g", 0.3323, 0, 0.25], ["Zr", "2b", 0, 0, 0], ["Sn", "6g", 0.6669, 0, 0.25]], "relaxed_in": "r²SCAN", "starting_structure": "a calculated one from the Alexandria database"}, "values": {"sites": {"Sc1": {"Vzz_1e21_V_per_m2": 0.05, "asymmetry": 0.0, "Vzz_axis": "along c (towards a neighbouring Sc)", "isotope": "45Sc", "quadrupole_coupling_size_MHz": 0.259, "highest_NQR_line_MHz": 0.056}, "Sc2": {"Vzz_1e21_V_per_m2": 1.94, "asymmetry": 0.75, "Vzz_axis": "along c (towards a neighbouring Sn)", "isotope": "45Sc", "quadrupole_coupling_size_MHz": 10.3, "highest_NQR_line_MHz": 2.07}, "Zr": {"Vzz_1e21_V_per_m2": -1.04, "asymmetry": 0.0, "isotope": "91Zr", "quadrupole_coupling_size_MHz": 4.44, "highest_NQR_line_MHz": 1.33}, "Sn": {"Vzz_1e21_V_per_m2": 2.77, "asymmetry": 0.41}}}, "ground_state": {"method": "r²SCAN", "program": "dft", "energy_above_hull_meV_per_atom": 48, "magnetic_order": "ferromagnetic"}, "notes_on_the_results": {"notes": ["At Zr and Sn, a coarser mesh of k-points may change the gradient by up to a quarter, or by 0.04 × 10²¹ V/m² where it is small."]}, "run_times": {"this_property": ["r²SCAN single point with electric field gradients, 2 runs (18 atoms, spin-polarised): 1.7 min (288 k-points) and 2.1 min (704 k-points) on 16 vCPUs (Intel Xeon)."]}}